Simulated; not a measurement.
{"property": "binding of a point defect to a dislocation", "host": "ZnO", "host_structure": "wurtzite", "dislocation": "threading screw (c-type) dislocation", "burgers_vector": "[0001], 5.21 Å long", "line": "[0001]", "form": "a bonding from a further search", "defect": "S in place of O", "series": ["Substitutes for O, and its vacancy, at the threading screw (c-type) dislocation in ZnO, by defect", "S in place of O at the dislocations of ZnO, by dislocation"], "definition": "The defect's energy in the perfect crystal less that at its best place found at the core, each over the same cell without it, so that a positive value means attraction. The defect is defined by the atoms added and removed, and may take any shape. The main value has the Fermi level at the middle of each method's own gap, and on each side the charge that HSE06 makes stable there, among those found. The cores' own bands keep their filling.", "cell": "A periodic cell of 672 atoms, 10.4 Å long along the line, has two straight dislocations of opposite sign. Each lies 19 Å from the nearest other, and the cell was strained to cancel its mean stress, except along the line. One dislocation takes the defect.", "method": "Plane-wave PAW DFT in our DFT code, at 0 K, with no vibrations or spin–orbit coupling. Every run has a cutoff of 330 eV (the middle of its fade, and below the program's default for many elements) and Gaussian smearing of 0.01 eV. r²SCAN relaxed the structures, at its own lattice. The values in HSE06 and a dielectric-dependent r²SCAN hybrid (23.0% exact exchange, which is 1/ε∞ in r²SCAN) are single points on those. Each supercell's energy follows our DFT code's search for lower electronic states, magnetic ones included. The reference is a perfect supercell of 672 atoms with the same length along the line. Forces are under 0.02 eV/Å, at the k-point (¼, ¼, ¼). Charged cells have Kumagai and Oba's correction, with r²SCAN's static permittivity (a mean of 9.1), and the two cells are aligned by the potential at the atoms farthest from the cores. A charge counts only where our own test finds its carriers bound to the defect, and not spread through the cell or along a core. A carrier that only a hybrid's own relaxation would trap is missed.", "search": "At the core the learned potential PET-MAD made 62 relaxations, from unlike sites and from random leaps. At each charge of the main search another learned potential relaxed 42 starts. DFT relaxed 14 structures: the lowest of those and some sites picked for their strain or bonding, and at other charges its own lowest and some with a bond opened. The perfect crystal was searched likewise, with 3 in DFT.", "known_errors": "This kind of calculation missed its small check against measurements. In Si, r²SCAN binds neutral O 44% and neutral B 90% more strongly than measured, and neutral Au 53% more weakly, though measurements average over sites. A weaker check of sites, mostly against images of nitride alloys, passed with 9 of 10: in eight cases in GaN, AlN and diamond (four from one experiment) r²SCAN puts the solute on the observed side of the core, as its size alone would, and in GaN it picks the dislocation that gathers more Al, but not the one that gathers more Mg. Binding energies in other hosts, and the charge levels, are unchecked. In 15 repeats, a cell with 1.8 times the atoms changed r²SCAN's binding by 0.025 eV (3%) on average, and by up to 0.08 eV (20%) for a charged dopant in GaAs. In 5, a longer line changed it by 0.016 eV (1%) on average. In 29 random cases, two searches from different seeds, one twice as wide and neither with exchanges of atoms, gave main values within 0.05 eV in 25. For a vacancy and an interstitial in SiC they differed by 0.6 and 0.7 eV (19 and 66%). In 6 cases the energy at some charge differed by over 0.1 eV, so the other charges and the levels are less sure. On 67 bindings in 14 semiconductors, r²SCAN in VASP differed by 0.024 eV (2%) on average, and at most by 0.18 eV (43%), for Cu in InP. That leaves out five in which VASP ended in another spin state, and those in which it gave no value. In 58 tests of r²SCAN, PBEsol and RPBE on small cells, these settings gave forces within 0.5% of those at 600 eV with the default cores.", "charge": {"at_the_core": 2, "in_the_perfect_crystal": 0}, "binding_energy_eV": {"r²SCAN": 0.96, "HSE06": 1.62, "dielectric-dependent r²SCAN hybrid": 1.47}, "by_charge": {"+2": {"r²SCAN at the core": "1 O at 1.62 Å, 0.0 μB", "r²SCAN in the perfect crystal": "leaves holes in a band"}, "+1": {"r²SCAN at the core": "5 Zn at 2.42–2.55 Å, 1.0 μB", "r²SCAN in the perfect crystal": "not calculated"}, "0": {"r²SCAN at the core": "5 Zn at 2.41–2.58 Å, 0.0 μB", "r²SCAN in the perfect crystal": "4 Zn at 2.24–2.26 Å, 0.0 μB", "binding_eV": {"r²SCAN": 1.41, "HSE06": 1.53}}, "−2": {"r²SCAN at the core": "leaves electrons in a band", "r²SCAN in the perfect crystal": "leaves electrons in a band"}}, "charge_levels": {"about": "Transitions between the charges that count, in eV above the perfect crystal's valence edge, so with no shallow, hydrogen-like ones. HSE06 has only the charges that r²SCAN makes stable, or nearly so, in or near its gap, at the core or in the crystal. The core's are given only within the window in which the clean core stays neutral, as judged by the clean array's bands and by opening or forming a bond to trap two carriers, with like trials of one. Here it's narrowed by a deeper trap, which separate runs found by relaxing a guest's charged form without the guest.", "r²SCAN": {"crystal's_gap": 1.26, "in_the_perfect_crystal": "none found", "window": [0.1, 1.17], "at_the_core": {"+2/0": 0.4}, "binding_eV_with_the_Fermi_level_at_the_window's_ends": [2.02, 1.41]}, "HSE06": {"crystal's_gap": 2.54, "in_the_perfect_crystal": "none found", "window": [0.81, 2.42], "at_the_core": {"+2/0": 1.32}, "binding_eV_with_the_Fermi_level_at_the_window's_ends": [2.55, 1.53]}}, "by_place": {"about": "r²SCAN's binding at each unlike place that it relaxed, with the charge 0 there and in the perfect crystal. It leaves out 1 where the defect didn't hold that charge or the other dislocation changed, which may be lower.", "columns": ["x from the core's middle (Å)", "y", "the clean site's volume (% over the crystal's)", "nearest atoms", "binding (eV)"], "rows": [[0.9, 1.6, 17.6, "5 Zn at 2.41–2.58 Å", 1.41], [2.7, -0.9, -0.5, "4 Zn + 1 O at 2.32–2.88 Å", 0.77], [1.5, -1.6, 3.6, "4 Zn at 2.16–2.43 Å", 0.7], [-0.1, -0.3, 2.6, "4 Zn + 2 O at 2.33–2.86 Å", 0.44], [-8.1, 9.3, 0.0, "4 Zn at 2.24–2.26 Å", 0.01, "between the dislocations"], [-1.8, -2.2, -7.3, "4 Zn + 2 O at 2.22–2.76 Å", -0.86]]}, "structures_in_r²SCAN": {"about": "Of the main states. Atoms are given in Å from the guest, with z along the line, and at the core y normal to {1-100}. The crystal's nearest neighbours are 1.97 Å apart. A Löwdin charge depends on its basis, and suits only a comparison of the two places.", "clean_core": {"period_ang": 10.42, "in_10.42_ang_of_line": {"rings_of_3_4_5_or_7_atoms": {"4": 4}, "atoms_without_their_four_usual_neighbours": {"O bonded to 3 Zn": 2, "Zn bonded to 3 O": 2}}, "shortest_and_longest_bonds_ang": {"Zn–O": [1.87, 2.15]}, "least_and_greatest_bond_angle_deg": [79, 162]}, "at_the_core": {"ang_from_the_core's_middle": 0.3, "clean_site's_Voronoi_volume_percent_over_the_crystal's": -3.3, "clean_site's_neighbours": {"Zn": 4}, "electron's_potential_energy_at_the_clean_site_over_the_far_atoms'_eV": -0.05, "ang_off_its_site": 1.09, "host_atoms_that_moved_over_0.3_bonds": 2, "Lowdin_charge_e": -0.1, "moment_added_to_the_cell_muB": 0.0, "charge_correction_eV": 0.2, "atoms": ["S 0.00 0.00 0.00", "O -0.88 0.86 1.05", "Zn 0.04 1.36 -1.93", "Zn 1.36 -1.68 1.47", "Zn -2.04 -1.73 0.07", "Zn 1.75 2.02 0.18", "Zn -0.45 -1.32 -2.36", "O 1.39 -1.63 -1.83", "O -1.70 -1.74 1.95", "Zn 2.98 -0.82 -0.77", "O 1.42 2.13 2.10", "Zn -0.29 1.65 2.87", "O 3.03 -0.67 1.23", "O -1.74 1.95 -2.08", "O 3.06 1.15 -0.96", "Zn -2.34 2.28 1.21"]}, "in_the_perfect_crystal": {"nearest_atoms": "4 Zn at 2.24–2.26 Å", "ang_off_its_site": 0.02, "host_atoms_that_moved_over_0.3_bonds": 0, "Lowdin_charge_e": -1.12, "moment_added_to_the_cell_muB": 0.0, "relaxation_volume_from_the_cell's_pressure_ang3": 11.7, "atoms": ["S 0.00 0.00 0.00", "Zn -1.84 1.06 0.73", "Zn 0.00 -2.12 0.73", "Zn 1.84 1.06 0.73", "Zn 0.00 0.00 -2.26", "Zn 0.00 0.00 3.18", "O 1.66 0.96 -2.69", "O -1.66 0.96 -2.69", "O 0.00 -1.92 -2.69", "O 1.67 0.96 2.69", "O -1.67 0.96 2.69", "O 0.00 -1.93 2.69", "O -1.67 2.88 0.01", "O -3.33 0.01 0.01", "O 3.33 0.01 0.01", "O 1.67 2.88 0.01", "O 1.65 -2.89 0.01", "O -1.65 -2.89 0.01"]}}, "run_times": ["r²SCAN relaxation of the host alone in the dipole's cell, with a search for lower electronic states, in our DFT code (672 atoms): 1,068 s on 32 vCPUs (AMD EPYC).", "a search of a defect's sites and shapes, with the learned potential PET-MAD, 2 runs (672 atoms): 281 to 363 s each on 16 vCPUs (AMD EPYC).", "r²SCAN relaxation of the defect in the dipole's cell, with a search for lower electronic states, in our DFT code, 14 runs (672 atoms): 38 to 241 s each on one H100.", "relaxations with a learned potential, and not DFT, 7 runs (672 atoms): 3 to 25 s each on one shared H100.", "r²SCAN relaxation of the host after the guest has left, in the dipole's cell, with a search for lower electronic states, in our DFT code, 6 runs (672 atoms): 42 to 60 s each on one H100.", "HSE06 single point of the defect in the dipole's cell, with a search for lower electronic states, in our DFT code, 2 runs (672 atoms): 89 to 98 s each on one H100.", "HSE06 single point of the host alone in the dipole's cell, with a search for lower electronic states, in our DFT code (672 atoms): 81 s on one H200.", "r²SCAN relaxation of carriers that the clean core traps, in the dipole's cell, with a search for lower electronic states, in our DFT code, 2 runs (672 atoms): 901 to 4,729 s each on 32 vCPUs (AMD EPYC).", "r²SCAN relaxation of carriers that the clean core traps, in the dipole's cell, with a search for lower electronic states, in our DFT code, 7 runs (672 atoms): 38 to 135 s each on one H100.", "HSE06 single point of carriers that the clean core traps, in the dipole's cell, with a search for lower electronic states, in our DFT code (672 atoms): 85 s on one H100.", "dielectric-dependent r²SCAN hybrid single point of the defect in the dipole's cell, with a search for lower electronic states, in our DFT code (672 atoms): 117 s on one H100.", "dielectric-dependent r²SCAN hybrid single point of the host alone in the dipole's cell, with a search for lower electronic states, in our DFT code (672 atoms): 113 s on one H100.", "r²SCAN relaxation of the host alone in the perfect supercell, with a search for lower electronic states, in our DFT code (672 atoms): 620 s on 32 vCPUs (AMD EPYC).", "r²SCAN relaxation of the defect in the perfect supercell, with a search for lower electronic states, in our DFT code, 3 runs (672 atoms): 36 to 52 s each on one H100.", "HSE06 single point of the defect in the perfect supercell, with a search for lower electronic states, in our DFT code (672 atoms): 93 s on one H100.", "HSE06 single point of the host alone in the perfect supercell, with a search for lower electronic states, in our DFT code (672 atoms): 86 s on one H200.", "dielectric-dependent r²SCAN hybrid single point of the defect in the perfect supercell, with a search for lower electronic states, in our DFT code (672 atoms): 119 s on one H100.", "dielectric-dependent r²SCAN hybrid single point of the host alone in the perfect supercell, with a search for lower electronic states, in our DFT code (672 atoms): 106 s on one H200."]}